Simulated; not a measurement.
{"formula": "Nb4GaC2As", "space_group": "P-6m2", "property": "plasma frequency and Fermi velocity", "method": {"name": "r²SCAN", "program": "The DFT code and BoltzTraP2 26.3.1", "known_error": "In our tests on 28 metals, its plasma frequencies missed the measured ones by 13% in the median and were mostly too high, most of all in the magnets Fe and FeSn, at 1.7 and 2.6 times the measured."}, "notes": ["BoltzTraP2 interpolated the bands from 176 irreducible k-points. The sums over the Fermi surface are at 300 K, without spin–orbit coupling. The plasma frequency is Drude's, unscreened. All electrons are taken to have one mean free path λ, which isn't calculated. Correlations that make electrons heavier are left out."], "structure": {"cell": {"a": 3.256, "c": 12.576}, "sites": [["Nb", "2g", 0, 0, 0.3514], ["Nb", "2h", "1/3", "2/3", 0.1665], ["Ga", "1a", 0, 0, 0], ["C", "2i", "2/3", "1/3", 0.2566], ["As", "1d", "1/3", "2/3", 0.5]], "relaxed_in": "r²SCAN", "starting_structure": "a calculated one from the Open Quantum Materials Database"}, "values": {"plasma_frequency_eV": 4.25, "rms_fermi_velocity_1e5_m_per_s": 5.5, "resistivity_times_mean_free_path_1e-16_ohm_m2": 15.9, "lowest_plasma_frequency_eV": 2.33, "highest_plasma_frequency_eV": 4.93, "resistivity_times_mean_free_path_along_best_axis_1e-16_ohm_m2": 12.0, "resistivity_times_mean_free_path_along_worst_axis_1e-16_ohm_m2": 47.9}, "ground_state": {"method": "r²SCAN", "program": "dft", "energy_above_hull_meV_per_atom": 18, "magnetic_order": "none"}, "notes_on_the_results": {"notes": ["The plasma frequency is 4.93 eV in the ab plane and 2.33 along c, with a root mean square of 4.25. On their own k-mesh, these sums have 0.33 states per eV and atom at the Fermi level.", "The resistivity times λ is 12.0 × 10⁻¹⁶ Ω m² in the ab plane and 47.9 along c, with a harmonic mean of 15.9."]}, "run_times": {"this_property": ["r²SCAN single point with band energies, 2 runs (8 atoms, 576 k-points): 17 s (bands at 72 k-points) and 25 s (bands at 176 k-points) on 4 vCPUs (AMD EPYC).", "r²SCAN single point with band energies (8 atoms, 576 k-points, bands at 320 k-points): 14 s on 16 vCPUs (AMD EPYC).", "BoltzTraP2, band interpolation and Boltzmann transport, 2 runs (8 atoms, 5 bands): 8 s (72 irreducible k-points) and 8 s (176 irreducible k-points) on 4 vCPUs (AMD EPYC).", "Together these used 7.6 vCPU-minutes."]}}